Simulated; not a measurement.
{"formula": "V2O5", "space_group": "Pmmn", "property": "spin–orbit splittings at the band edges", "method": {"name": "r²SCAN with spin–orbit coupling", "program": "dft", "known_error": "In our tests on 11 semiconductors with no atom heavier than tellurium, r²SCAN's split-off energies were typically 5% under the measured ones (in Carrier and Wei, arXiv:cond-mat/0403409), while its gaps are usually too narrow, and its spin splittings have had only one test against measurement (Sakano et al., arXiv:1205.3005)."}, "notes": ["The bands, and so the gap, were made self-consistent with spin–orbit coupling, with no atom moved.", "The crystal has an inversion, which with time reversal keeps every level twofold, so no band's spins are split.", "Coordinates of k are in the reciprocal axes of the conventional cell.", "The remaining notes are on the crystal's structure and ground state.", "A real form can lie above another if it is made at high pressure or temperature. DFT can also misrank two forms, as r²SCAN puts rutile above anatase, and hcp Co above bcc.", "In our tests on thirteen oxides of pentavalent V, the gap in r²SCAN was from 13% narrower than the measured one to 30% wider, and more often wider."], "caution": "The crystal's structure or ground state is in some doubt; see the notes after the results.", "structure": {"origin_choice": 2, "cell": {"a": 3.535, "b": 11.564, "c": 4.222}, "sites": [["V", "4e", 0.25, 0.1018, 0.1118], ["O", "2a", 0.25, 0.25, 0.0064], ["O", "4e", 0.25, 0.1032, 0.4852], ["O", "4e", 0.25, 0.5687, 0.9962]], "relaxed_in": "r²SCAN+rVV10", "starting_structure": "a calculated one from the Materials Project"}, "values": {"r²SCAN_gap_without_the_coupling_eV": 2.05, "r²SCAN_gap_with_the_coupling_eV": 2.05, "valence_top_at": "near k = (0.47, 0, 0.5)", "conduction_bottom_at": "Γ", "valence_spin_splitting_meV": 0, "valence_spin_splitting_coefficient_α_eV_Å": 0, "conduction_spin_splitting_meV": 0, "conduction_spin_splitting_coefficient_α_eV_Å": 0}, "measured": ["Measured: band gap 2.2 eV.", "Measured: band gap 2.06 eV (powder, diffuse reflectance).", "Measured: band gap 2.17 eV."], "ground_state": {"method": "r²SCAN+rVV10", "program": "dft", "energy_above_hull_meV_per_atom": 13, "magnetic_order": "none"}, "notes_on_the_results": {"notes": ["Without the coupling, neither edge is a threefold level that lies clear of the other bands, so no split-off energy is given.", "The remaining notes are on the crystal's structure and ground state.", "The crystal's relaxation began in space group Pnma with 28 atoms in the primitive cell, and ended within 0.03 Å of the higher symmetry of space group Pmmn.", "The crystal lies 13 meV per atom above another structure of this formula, one from our own calculations in space group P4/n."]}, "run_times": {"this_property": ["r²SCAN single point, 2 runs (14 atoms): 6 s (48 k-points) and 12 s (224 k-points) on 4 vCPUs (AMD EPYC).", "r²SCAN single point with band energies (14 atoms, 48 k-points, bands at 97 k-points): 7 s on 16 vCPUs (AMD EPYC).", "r²SCAN single point with band energies, 2 runs (14 atoms, 48 k-points): 8 s (bands at 8 k-points) and 9 s (bands at 31 k-points) on 4 vCPUs (AMD EPYC).", "r²SCAN+SOC single point with band energies (14 atoms, 48 k-points, with a search for the band edges over many further k-points): 7 s on 16 vCPUs (AMD EPYC).", "Together these used 6.1 vCPU-minutes."]}}